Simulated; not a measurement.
{"formula": "VW5Mo2", "space_group": "I4/mmm", "property": "plasma frequency and Fermi velocity", "method": {"name": "r²SCAN", "program": "The DFT code and BoltzTraP2 26.3.1", "known_error": "In our tests on 28 metals, its plasma frequencies missed the measured ones by 13% in the median and were mostly too high, most of all in the magnets Fe and FeSn, at 1.7 and 2.6 times the measured."}, "notes": ["BoltzTraP2 interpolated the bands from 405 irreducible k-points. The sums over the Fermi surface are at 300 K, without spin–orbit coupling. The plasma frequency is Drude's, unscreened. All electrons are taken to have one mean free path λ, which isn't calculated. Correlations that make electrons heavier are left out."], "structure": {"cell": {"a": 6.281, "c": 6.281}, "sites": [["V", "2a", 0, 0, 0], ["W", "2b", 0, 0, 0.5], ["W", "8f", 0.25, 0.25, 0.25], ["Mo", "4c", 0, 0.5, 0]], "relaxed_in": "r²SCAN", "starting_structure": "a calculated one from the Alexandria database"}, "values": {"plasma_frequency_eV": 7.11, "rms_fermi_velocity_1e5_m_per_s": 8.79, "resistivity_times_mean_free_path_1e-16_ohm_m2": 9.12, "lowest_plasma_frequency_eV": 7.09, "highest_plasma_frequency_eV": 7.17, "resistivity_times_mean_free_path_along_best_axis_1e-16_ohm_m2": 8.99, "resistivity_times_mean_free_path_along_worst_axis_1e-16_ohm_m2": 9.19}, "ground_state": {"method": "r²SCAN", "program": "dft", "energy_above_hull_meV_per_atom": 11, "magnetic_order": "none"}, "notes_on_the_results": {"notes": ["The plasma frequency is 7.09 eV in the ab plane and 7.17 along c, with a root mean square of 7.11. On their own k-mesh, these sums have 0.39 states per eV and atom at the Fermi level.", "The resistivity times λ is 9.19 × 10⁻¹⁶ Ω m² in the ab plane and 8.99 along c, with a harmonic mean of 9.12."]}, "run_times": {"this_property": ["r²SCAN single point with band energies, 2 runs (8 atoms, 7×7×7 k-mesh): 12 s (bands at 66 k-points) and 19 s (bands at 163 k-points) on 4 vCPUs (AMD EPYC).", "r²SCAN single point with band energies, 3 runs (8 atoms, 7×7×7 k-mesh): from 10 s (bands at 405 k-points) to 14 s (bands at 320 k-points) on 16 vCPUs (AMD EPYC), summing to 35 s.", "BoltzTraP2, band interpolation and Boltzmann transport, 3 runs (8 atoms): from 14 s (13 bands, 163 irreducible k-points) to 24 s (13 bands, 405 irreducible k-points) on 4 vCPUs (AMD EPYC), summing to 54 s.", "Together these used 15 vCPU-minutes."]}}